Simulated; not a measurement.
{"formula": "Eu2BN2I", "space_group": "P2_1/m", "property": "magnetic ground state among collinear orders", "method": {"name": "r²SCAN", "program": "dft", "known_error": "On compounds whose moments are Eu's in our tests, it told rightly whether a magnet has a net moment or is an antiferromagnet in 40 of 65, gave a net moment to 25 of the 51 antiferromagnets, and gave moments to all 6 that have no magnetic order. Its competing phases and elements may have used one too. Put on one zero, their energies agreed within 0.13 meV per atom in nine of ten, but about one magnetic run in fifty ended in another state."}, "notes": ["The moments are spins alone, and a site's is that within a sphere whose radius is about 0.4 of its atom's shortest bond.", "A label such as Eu1 counts that element's sites, in the structure's order.", "The values with spin–orbit coupling rest on a further run, with no atom moved and the spins started along c. All the others leave it out.", "r²SCAN can make the volume of a compound of divalent Eu 5% too small.", "r²SCAN puts europium's filled 4f states too high, so the real gap may be much wider than r²SCAN's.", "The ground state's two gaps alone don't show whether spin–orbit coupling has inverted the bands.", "With spin–orbit coupling a gap in r²SCAN is usually too narrow, unless the bands are inverted, so it needn't be nearer the real one than the gap without."], "caution": "Some of these results are doubtful; see the notes after them.", "structure": {"cell": {"a": 10.22, "b": 4.117, "c": 13.045, "beta": 91.71}, "sites": [["Eu", "2e", 0.0782, 0.25, 0.4029], ["Eu", "2e", 0.1953, 0.25, 0.8858], ["Eu", "2e", 0.6015, 0.25, 0.3258], ["Eu", "2e", 0.6551, 0.25, 0.8659], ["B", "2e", 0.1619, 0.25, 0.648], ["B", "2e", 0.5801, 0.25, 0.102], ["N", "2e", 0.0524, 0.25, 0.5892], ["N", "2e", 0.2712, 0.25, 0.7081], ["N", "2e", 0.4743, 0.25, 0.1604], ["N", "2e", 0.6927, 0.25, 0.0516], ["I", "2e", 0.076, 0.25, 0.1417], ["I", "2e", 0.6527, 0.25, 0.5951]], "relaxed_in": "r²SCAN", "starting_structure": "a calculated one from the Materials Project"}, "values": {"magnetic_order": "ferromagnetic", "kind_of_order_is_decided_in_this_method": true, "net_moment_μB_per_formula_unit": 14.0, "magnetisation_T": 1.19, "site_moments_μB": {"Eu1": 6.69, "Eu2": 6.7, "Eu3": 6.71, "Eu4": 6.68, "N1": -0.03, "N2": -0.03, "N3": -0.03, "N4": -0.03}, "with_spin_orbit": {"sizes_of_spin_moments_μB": {"Eu": 6.66}, "net_spin_moment_μB_per_formula_unit": 13.95}, "without_it_on_the_same_k_points": {"sizes_of_spin_moments_μB": {"Eu": 6.69}, "net_spin_moment_μB_per_formula_unit": 14.0}, "list_of_orders": [{"order": "parallel spins", "energy_meV_per_magnetic_atom": 0}, {"order": "spins opposed in none of the Eu1–Eu1 pairs at 3.67 Å, none of the Eu2–Eu3 pairs at 4.06 Å, all of the Eu1–Eu3 pairs at 4.94 Å, none of the Eu1–Eu4 pairs at 4.95 Å, none of the Eu1–Eu3 pairs at 6.85 Å, none of the Eu1–Eu2 pairs at 6.89 Å and all of the Eu2–Eu4 pairs at 6.89 Å", "energy_meV_per_magnetic_atom": 1.1}, {"order": "spins opposed in none of the Eu1–Eu1 pairs at 3.67 Å, none of the Eu2–Eu3 pairs at 4.06 Å, none of the Eu1–Eu3 pairs at 4.94 Å, all of the Eu1–Eu4 pairs at 4.95 Å, all of the Eu1–Eu3 pairs at 6.85 Å, all of the Eu1–Eu2 pairs at 6.89 Å and all of the Eu2–Eu4 pairs at 6.89 Å", "energy_meV_per_magnetic_atom": 1.9}]}, "ground_state": {"method": "r²SCAN", "program": "dft", "energy_above_hull_meV_per_atom": 0}, "notes_on_the_results": {"notes": ["By their coarse meshes of k-points, the list's energies can be several meV off.", "The pairs that I bridges at over 140° are Eu–I–Eu at 6.85 to 7.05 Å (160 to 172°).", "This is the lowest state found from 55 collinear starts. The list's distances and energies, per Eu, are from rougher runs with fewer k-points, on the structure relaxed from parallel spins. With the full k-points, and relaxed only where that promised a gain, the best other state lies 1.1 meV per Eu higher. The list leaves out further states, from +2.2 up."]}}